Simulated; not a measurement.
{"formula": "FeB4", "space_group": "Pnnm", "property": "phonon-limited electrical resistivity", "method": {"name": "An attempt at harmonic phonons and their coupling to each spin's electrons by linear response in PBEsol, without spin–orbit coupling", "program": "dft", "known_error": "It leaves out magnons and disorder of the spins, and in our tests it gave 0.24 to 0.79 times the measured resistivities of seven magnets that are ordered at 300 K, and Fe's current a polarisation of 21%, against 77% measured in a film (arXiv:2412.20531)."}, "notes": ["It's in PBEsol since we don't run r²SCAN's linear response on magnets.", "The remaining notes are on the crystal's structure and ground state.", "The measured crystal that matches it was made under high pressure, and may be only metastable at normal pressure.", "r²SCAN puts the magnetic metals Cr, Fe and Co too low in energy beside many of their compounds, so one that has been made can seem unstable, most of all where that element is among its competing phases."], "caution": "The crystal's structure or ground state is in some doubt; see the notes after the results.", "structure": {"cell": {"a": 4.516, "b": 5.251, "c": 2.997}, "sites": [["Fe", "2a", 0, 0, 0], ["B", "4g", 0.1618, 0.3731, 0], ["B", "4g", 0.2478, 0.6874, 0]], "relaxed_in": "r²SCAN", "starting_structure": "a measured one from the Crystallography Open Database"}, "values": {"resistivity_300K_microohm_cm": null}, "ground_state": {"method": "r²SCAN", "program": "dft", "energy_above_hull_meV_per_atom": 14, "magnetic_order": "ferromagnetic", "kind_of_order_is_decided_in_this_method": false}, "notes_on_the_results": {"notes": ["No value is given. PBEsol loses its moments, so the response would be of another state than the ground state's. Either state may be the real one.", "The remaining notes are on the crystal's structure and ground state.", "The magnetic order is undecided, since the lowest states are too close to rank with confidence. DFT often gives a metal weak moments that the real one lacks, so this one's may not be real."]}, "run_times": {"this_property": ["PBEsol single point (10 atoms, 144 k-points, spin-polarised): 3 s on 4 vCPUs (AMD EPYC 9R45).", "PBEsol relaxation (10 atoms, 540 k-points, 6 steps): 11 s on 4 vCPUs (AMD EPYC).", "PBEsol single point, 2 runs (10 atoms, 1,232 k-points): 8 s and 17 s (spin-polarised) on 4 vCPUs (AMD EPYC).", "Together these used 2.6 vCPU-minutes."]}}